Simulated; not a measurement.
{"formula": "FeRh5Ga4", "space_group": "P4/mmm", "property": "Bader charges", "method": {"name": "r²SCAN, with Bader's analysis of the density", "program": "our DFT code", "known_error": "In our tests on over 100 crystals, our DFT code's and VASP's mean charges of an element differed by 0.01 e in the median, and by about 0.3 e at most, in perchlorates, where our DFT code's match a calculation with all the electrons."}, "notes": ["A Bader charge is not an oxidation state: in a salt it's usually smaller, and in an alloy it also counts how the atoms share the space.", "Our own script averages the atoms' charges, and gives any maximum of the density on a bond between two like atoms of a non-metal or metalloid to those atoms.", "Electrons between the atoms, as in an electride, count as an atom's unless the density has a maximum there.", "The remaining notes are on the crystal's structure and ground state.", "r²SCAN puts the magnetic metals Cr, Fe and Co too low in energy beside many of their compounds, so one that has been made can seem unstable, most of all where that element is among its competing phases.", "r²SCAN can give a metal moments that are too large, or that the real one lacks, and can choose the wrong order."], "structure": {"cell": {"a": 3, "c": 14.984}, "sites": [["Fe", "1a", 0, 0, 0], ["Rh", "1d", 0.5, 0.5, 0.5], ["Rh", "2h", 0.5, 0.5, 0.1005], ["Rh", "2h", 0.5, 0.5, 0.3004], ["Ga", "2g", 0, 0, 0.1979], ["Ga", "2g", 0, 0, 0.3995]], "relaxed_in": "r²SCAN", "starting_structure": "a calculated one from the Alexandria database"}, "values": {"mean_charges_e": {"Fe": 0.71, "Rh": -0.67, "Ga": 0.66}, "mean_basin_volumes_Å3": {"Fe": 10.2, "Rh": 16.3, "Ga": 10.8}}, "ground_state": {"method": "r²SCAN", "program": "our DFT code", "energy_above_hull_meV_per_atom": 17, "magnetic_order": "antiferromagnetic"}, "run_times": {"this_property": ["Our DFT code, r²SCAN single point with Bader charges (20 atoms, 324 k-points, spin-polarised): 78 s on 16 vCPUs (AMD EPYC)."]}}